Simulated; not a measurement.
{"formula": "La4BiCl5", "space_group": "C2/m", "property": "band gap", "method": {"name": "HSE06, without phonons or spin–orbit coupling", "program": "dft", "known_error": "In our tests HSE06 left no gap in two magnets that are measured to have one of about 1 eV or more."}, "notes": ["The calculation keeps the crystal's symmetry, so it could miss a gap that needs orbitals or charges to order, or atoms to pair.", "The remaining notes are on the crystal's structure and ground state.", "Without a U, r²SCAN+rVV10 can turn an insulating oxide or halide with moments into a metal.", "r²SCAN+rVV10 can give a metal moments that are too large, or that the real one lacks, and can choose the wrong order."], "caution": "The crystal's structure or ground state is in some doubt; see the notes after the results.", "structure": {"cell": {"a": 18.303, "b": 4.153, "c": 8.612, "beta": 110.88}, "sites": [["La", "4i", 0.184, 0, 0.073], ["La", "4i", 0.5298, 0, 0.2923], ["Bi", "2a", 0, 0, 0], ["Cl", "2c", 0, 0, 0.5], ["Cl", "4i", 0.357, 0, 0.2076], ["Cl", "4i", 0.3066, 0, 0.6739]], "relaxed_in": "r²SCAN+rVV10", "starting_structure": "a guess, made by putting other elements into a known structure and scaling its cell"}, "values": {"band_gap_eV": 0.0, "sizes_of_the_largest_moments_within_atomic_spheres_μB": {"La": 0.21}}, "ground_state": {"method": "r²SCAN+rVV10", "program": "dft", "energy_above_hull_meV_per_atom": 138, "band_gap_eV": 0.0, "band_gap_with_spin_orbit_eV": 0.0, "magnetic_order": "antiferromagnetic", "kind_of_order_is_decided_in_this_method": false}, "notes_on_the_results": {"notes": ["The remaining notes are on the crystal's structure and ground state.", "The crystal's relaxation moved far from the starting structure.", "The magnetic order is undecided, since the lowest states are too close to rank with confidence."]}, "run_times": {"this_property": ["HSE06 single point with band energies (20 atoms, 36 k-points, bands at 9 k-points, spin-polarised): 2.8 min on 32 vCPUs (Intel Xeon)."]}}